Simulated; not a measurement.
{"formula": "Y2Pd3Sn5", "space_group": "Cmc2_1", "property": "Mössbauer parameters", "of": {"nucleus": "119Sn"}, "method": {"name": "r²SCAN", "program": "dft", "known_error": "In our tests its isomer shifts missed 27 measured ones by 0.12 mm/s on average, and its splittings were typically a quarter off, and too large for tin(II)."}, "notes": ["The parameters are for atoms at rest. Velocities are for the γ ray of 23.87 keV. The splitting has the sign of eQVzz, for the excited level's tabulated quadrupole moment Q of −132 mb (Stone, IAEA, INDC(NDS)-0833, 2021). A site's number counts its element's sites in the structure's order.", "The isomer shift is against CaSnO₃ or SnO₂, from the density at the nucleus by a straight line that is fitted to the measured shifts of 27 sites. How well it ranks similar crystals hasn't been tested.", "Spin–orbit coupling is left out, which can move the gradients at and beside Sn. In our tests it moved some heavy elements' by next to nothing, and Bi's in Bi₂Se₃ by over half."], "values": {"sites": {"Sn1": {"isomer_shift_mm_per_s": 1.96, "quadrupole_splitting_mm_per_s": -1.91, "Vzz_1e21_V_per_m2": 22.5, "asymmetry": 0.38, "Vzz_axis": "at 86° to its shortest bond (to Pd)"}, "Sn2": {"isomer_shift_mm_per_s": 2.0, "quadrupole_splitting_mm_per_s": 0.78, "Vzz_1e21_V_per_m2": -8.9, "asymmetry": 0.62, "Vzz_axis": "at 37° to its shortest bond (to Pd)"}, "Sn3": {"isomer_shift_mm_per_s": 2.04, "quadrupole_splitting_mm_per_s": -1.11, "Vzz_1e21_V_per_m2": 13.0, "asymmetry": 0.41, "Vzz_axis": "at 85° to its shortest bond (to Pd)"}, "Sn4": {"isomer_shift_mm_per_s": 2.11, "quadrupole_splitting_mm_per_s": -0.8, "Vzz_1e21_V_per_m2": 8.82, "asymmetry": 0.79, "Vzz_axis": "at 73° to its shortest bond (to Pd)"}, "Sn5": {"isomer_shift_mm_per_s": 1.76, "quadrupole_splitting_mm_per_s": -0.59, "Vzz_1e21_V_per_m2": 6.75, "asymmetry": 0.61, "Vzz_axis": "at 58° to its shortest bond (to Pd)"}}, "mean_isomer_shift_mm_per_s": 1.97}, "structure": {"cell": {"a": 4.495, "b": 26.439, "c": 7.387}, "sites": [["Y", "4a", 0, 0.0236, 0], ["Y", "4a", 0, 0.3272, 0.0116], ["Pd", "4a", 0, 0.105, 0.7406], ["Pd", "4a", 0, 0.2777, 0.5378], ["Pd", "4a", 0, 0.4496, 0.7765], ["Sn", "4a", 0, 0.0965, 0.3706], ["Sn", "4a", 0, 0.2036, 0.8164], ["Sn", "4a", 0, 0.212, 0.2403], ["Sn", "4a", 0, 0.3814, 0.4908], ["Sn", "4a", 0, 0.4523, 0.1613]], "relaxed_in": "r²SCAN", "starting_structure": "a calculated one from the Alexandria database"}, "ground_state": {"method": "r²SCAN", "program": "dft", "energy_above_hull_meV_per_atom": 10, "magnetic_order": "none"}, "notes_on_the_results": {"notes": ["By Löwdin's projections, Sn1's valence shell holds 1.42 s and 2.83 p electrons, of which the p orbital along the axis of Vzz holds 0.76 electrons, and the two across it 1.03 each on average; Sn2's valence shell holds 1.42 s and 2.70 p electrons, of which the p orbital along the axis of Vzz holds 0.97 electrons, and the two across it 0.87 each on average; Sn3's valence shell holds 1.42 s and 2.73 p electrons, of which the p orbital along the axis of Vzz holds 0.81 electrons, and the two across it 0.96 each on average. These counts move charge from anions to cations, so they compare only between sites with like neighbours, and to about 0.03 electron. In our tests such counts followed large changes of a gradient, but not always those of about 10%. In a few test crystals an s electron was worth about +3.6 mm/s of shift, and a p electron −0.4."]}, "run_times": {"this_property": ["r²SCAN single point with electric field gradients, 2 runs (20 atoms): 52 s (288 k-points) and 90 s (450 k-points) on 16 vCPUs (Intel Xeon).", "r²SCAN single point (20 atoms, 288 k-points): 96 s on 16 vCPUs (Intel Xeon).", "Together these used 63 vCPU-minutes."]}}